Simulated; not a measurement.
{"formula": "MgTe", "space_group": "R3m", "property": "quasiparticle band gap", "method": {"name": "G₀W₀ from r²SCAN, without phonons or spin–orbit coupling, but for the values that name the coupling", "program": "dft", "known_error": "In our tests on 16 semiconductors with heavy atoms, none an oxide, G₀W₀ from r²SCAN missed the measured band gap by 0.2 eV on average without spin–orbit coupling, and by 0.13 with it."}, "notes": ["For the gap with spin–orbit coupling, each band edge is moved as the coupling moves it in r²SCAN.", "Excitons absorb light below this gap: by some tens of meV in a covalent semiconductor, by up to several tenths of an eV in an oxide, and by 1 to 4 eV where molecular ions or separate groups, such as NO₂⁻ or VO₄³⁻, hold them.", "The DFT code gives the quasiparticle levels, and our own scripts extrapolate them in plane waves and k-points and interpolate them onto a denser mesh of k-points."], "structure": {"cell": {"a": 4.559, "c": 33.413}, "sites": [["Mg", "3a", 0, 0, 0], ["Mg", "3a", 0, 0, 0.222], ["Mg", "3a", 0, 0, 0.4444], ["Te", "3a", 0, 0, 0.0835], ["Te", "3a", 0, 0, 0.3056], ["Te", "3a", 0, 0, 0.528]], "relaxed_in": "r²SCAN+rVV10", "starting_structure": "a calculated one from the Alexandria database"}, "values": {"band_gap_eV": 4.15, "gap_type": "direct", "valence_top_at": "Γ", "conduction_bottom_at": "Γ", "least_direct_gap_eV": 4.15, "numerical_error_eV": 0.06, "quasiparticle_weight_at_valence_top": 0.79, "quasiparticle_weight_at_conduction_bottom": 0.81, "gap_between_the_same_states_in_r²SCAN_eV": 3.19, "gap_between_the_same_states_with_bare_exchange_eV": 8.7, "band_gap_with_spin_orbit_eV": 3.89, "least_direct_gap_with_spin_orbit_eV": 3.89}, "measured": ["Measured on MgTe (F-43m): band gap 3.67 eV (2 K).", "Measured on MgTe (F-43m): band gap 3.5 eV (quoted in the Experimental column of Table 1).", "Measured on MgTe (F-43m): band gap 3.6 eV.", "Measured on MgTe (phase not stated): band gap 3.49 eV."], "ground_state": {"method": "r²SCAN+rVV10", "program": "dft", "energy_above_hull_meV_per_atom": 0, "band_gap_eV": 3.13, "band_gap_with_spin_orbit_eV": 2.88, "magnetic_order": "none"}, "notes_on_the_results": {"notes": ["G₀W₀ starts from r²SCAN without rVV10, whose gap on this structure is 3.19 eV.", "On 32 k-points, with the screening and the empty bands cut off at 100 eV, G₀W₀'s gap is an unconverged 4.02 eV. Extrapolating the mesh, from 16 and 32 points, changes that by −0.01 eV. Extrapolating the basis, by runs with harder PAW files and cutoffs of up to 260 eV on a coarser mesh, and by a remainder that is fitted to higher cutoffs in small cells, changes it by +0.13 eV. The numerical error is about ±0.06 eV, mostly from the basis."]}, "run_times": {"this_property": ["G₀W₀@r²SCAN quasiparticle energies with their ground state, 5 runs (6 atoms): from 6 s (4 k-points, 494 bands, 100 eV screening cutoff) to 36 s (32 k-points, 494 bands, 100 eV screening cutoff) on 4 vCPUs (AMD EPYC), summing to 90 s.", "G₀W₀@r²SCAN quasiparticle energies with their ground state (6 atoms, 4 k-points, 1,947 bands, 260 eV screening cutoff): 19 s on 16 vCPUs (AMD EPYC).", "r²SCAN+rVV10 single point with band energies (6 atoms, 50 k-points, bands at 4 k-points): 3 s on 4 vCPUs (AMD EPYC).", "r²SCAN single point, 2 runs (6 atoms): 8 s (50 k-points) and 9 s (242 k-points) on 4 vCPUs (AMD EPYC).", "r²SCAN single point with band energies, 2 runs (6 atoms, 50 k-points): 7 s (bands at 19 k-points) and 11 s (bands at 56 k-points) on 4 vCPUs (AMD EPYC).", "r²SCAN+SOC single point with band energies (6 atoms, 50 k-points, with a search for the band edges over many further k-points): 12 s on 16 vCPUs (AMD EPYC).", "Together these used 17 vCPU-minutes."]}}